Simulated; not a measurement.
{"formula": "Li2MgSiS4", "space_group": "Pmn2_1", "property": "relaxed structure and formation energy", "method": {"name": "r²SCAN", "program": "dft", "known_error": "On compounds other than oxides and halides in our tests, it missed measured formation enthalpies by 0.06 eV per atom and volumes by 1.6% on average. Its competing phases and elements may have used any of our builds. Put on one zero, their energies agreed within 0.13 meV per atom in nine of ten, but about one magnetic run in fifty ended in another state."}, "notes": ["A learned potential took the relaxation's first steps, and DFT finished it. No distortion of lower symmetry was looked for, except any that an order of spins or orbitals brings, so the crystal may be unstable against one.", "The hull is built from a list of measured and predicted phases of these elements, in the same method. Most of those were relaxed by a learned potential and then loosely by DFT, which in a few left the potential's cell as it was.", "A label such as S1 counts that element's sites, in the structure's order.", "The formation energy is relative to bcc Li, hcp Mg, diamond Si and orthorhombic S₈.", "Our list of phases has no other structure of this formula, so none was compared.", "The gap in r²SCAN is typically 20 to 30% too narrow, by our tests."], "structure": {"cell": {"a": 7.566, "b": 6.814, "c": 6.253}, "sites": [["Li", "4b", 0.245, 0.1692, 0], ["Mg", "2a", 0, 0.3551, 0.4972], ["Si", "2a", 0, 0.6728, 0.0024], ["S", "2a", 0, 0.3771, 0.8924], ["S", "2a", 0, 0.6827, 0.3428], ["S", "4b", 0.2285, 0.825, 0.8887]], "relaxed_in": "r²SCAN", "before_relaxation": {"source": "a calculated one from the Alexandria database", "space_group": "Pmn2_1", "cell": {"a": 7.598, "b": 6.868, "c": 6.299}, "sites": [["Li", "4b", 0.2449, 0.1696, 0], ["Mg", "2a", 0, 0.3556, 0.4958], ["Si", "2a", 0, 0.673, 0.001], ["S", "2a", 0, 0.3779, 0.8907], ["S", "2a", 0, 0.6823, 0.3409], ["S", "4b", 0.2286, 0.8256, 0.888]]}}, "values": {"formation_energy_eV_per_atom": -1.342, "energy_above_hull_meV_per_atom": 0, "cohesive_energy_eV_per_atom": 4.01, "band_gap_eV": 3.8, "gap_is_direct": true, "least_direct_gap_eV": 3.8, "density_g_per_cm3": 2.0, "volume_Å3_per_atom": 20.15, "magnetic_order": "none", "dimensions_of_bonding": 3, "is_polar": true, "nearest_neighbours_Å": {"Si–S": 2.13, "Li–S": 2.39, "Mg–S": 2.43}, "neighbours": {"Li": "4 S at 2.39 to 2.45 Å [LiS₄ tetrahedron, angles 105 to 116°]", "Mg": "4 S (1 at 2.43, 1 at 2.48 and 2 at 2.49 Å) [MgS₄ tetrahedron]", "Si": "4 S (2 at 2.13 and 2 at 2.14 Å) [SiS₄ tetrahedron]", "S1": "1 Si at 2.13 Å, 2 Li at 2.43 Å and 1 Mg at 2.48 Å", "S2": "1 Si at 2.13 Å, 2 Li at 2.39 Å and 1 Mg at 2.43 Å", "S3": "1 Si at 2.14 Å, 2 Li at 2.44 and 2.45 Å and 1 Mg at 2.49 Å"}, "shortest_distances_of_other_pairs_Å": {"Li–Li": 3.71, "Li–Mg": 3.77, "Mg–Si": 3.78, "Li–Si": 3.82}, "lowest_mixture_of_other_formulas": [{"formula": "Li4SiS4", "space_group": "P-42_1c", "share_of_atoms": 0.562, "formation_energy_eV_per_atom": -1.344, "structure_is_by_analogy": true}, {"formula": "Mg2SiS4", "space_group": "Pnma", "share_of_atoms": 0.438, "formation_energy_eV_per_atom": -1.327, "structure_is_from": "the Materials Project"}], "energy_above_that_mixture_meV_per_atom": -4}, "notes_on_the_results": {"notes": ["Through its 4 S, Li shares corners with 4 Li (Li–S–Li 100 to 108°), 4 Mg and 4 Si. Through its 4 S, Mg shares corners with 8 Li and 4 Si. Through its 4 S, Si shares corners with 8 Li and 4 Mg.", "The relaxed crystal is itself among the listed phases, one from Alexandria.", "No moments survive from a start with parallel spins.", "The band gap is direct, at the zone-boundary point k = (0, 0.5, 0). The valence bands are as high at Γ, to within 0.01 eV. Here k is in the reciprocal axes of the conventional cell."]}, "run_times": {"relaxation_and_ground_state": ["The learned potential PET-MAD, first guess at the structure, which DFT may not use (16 atoms): 11 s on 4 vCPUs (AMD EPYC).", "r²SCAN single point, 2 runs (16 atoms): 15 s (36 k-points, spin-polarised) and 34 s (120 k-points) on 4 vCPUs (Intel Xeon).", "r²SCAN relaxation (16 atoms, 36 k-points, 5 steps): 41 s on 4 vCPUs (Intel Xeon Platinum 8259CL).", "r²SCAN single point with band energies, 2 runs (16 atoms, 36 k-points): 13 s (bands at 15 k-points) and 15 s (bands at 56 k-points) on 4 vCPUs.", "Together these used 8.6 vCPU-minutes."]}}